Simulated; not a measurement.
{"formula": "BaMgPtGa2", "space_group": "Imm2", "property": "electric field gradients and quadrupole couplings", "method": {"name": "r²SCAN", "program": "dft", "known_error": "These runs use's own PAW data, which differ from the ground state's."}, "notes": ["The gradients are for atoms at rest. Vzz is the tensor's principal value of largest size. A coupling is the size of eQVzz/h, for the isotope's tabulated quadrupole moment Q (Stone, IAEA, INDC(NDS)-0833, 2021). A site's number counts its element's sites in the structure's order.", "Spin–orbit coupling is left out, which can move the gradients at and beside Pt. In our tests it moved some heavy elements' by next to nothing, and Bi's in Bi₂Se₃ by over half.", "We haven't compared a gradient at Pt with measurement, so the known error doesn't cover it."], "caution": "Some of these results are doubtful; see the notes after them.", "values": {"sites": {"Ba": {"Vzz_1e21_V_per_m2": 7.76, "asymmetry": 0.84, "isotope": "137Ba", "quadrupole_coupling_size_MHz": 44.3, "highest_NQR_line_MHz": 24.6}, "Mg": {"Vzz_1e21_V_per_m2": -1.29, "asymmetry": 0.61, "isotope": "25Mg", "quadrupole_coupling_size_MHz": 6.22, "highest_NQR_line_MHz": 1.75}, "Pt": {"Vzz_1e21_V_per_m2": 24.0, "asymmetry": 0.03, "Vzz_axis": "along b"}, "Ga1": {"Vzz_1e21_V_per_m2": -2.21, "asymmetry": 0.81, "isotope": "69Ga", "quadrupole_coupling_size_MHz": 9.15, "highest_NQR_line_MHz": 5.04}, "Ga2": {"Vzz_1e21_V_per_m2": -3.39, "asymmetry": 0.69, "isotope": "69Ga", "quadrupole_coupling_size_MHz": 14.0, "highest_NQR_line_MHz": 7.55}}}, "structure": {"cell": {"a": 4.571, "b": 4.534, "c": 10.968}, "sites": [["Ba", "2a", 0, 0, 0], ["Mg", "2b", 0, 0.5, 0.2514], ["Pt", "2a", 0, 0, 0.3763], ["Ga", "2a", 0, 0, 0.6078], ["Ga", "2b", 0, 0.5, 0.7552]], "relaxed_in": "r²SCAN", "starting_structure": "a calculated one from the Alexandria database"}, "ground_state": {"method": "r²SCAN", "program": "dft", "energy_above_hull_meV_per_atom": 77, "magnetic_order": "none"}, "notes_on_the_results": {"notes": ["By Löwdin's projections in the DFT code, Pt's d orbitals hold 9.18 electrons, and dxy + dx²−y² − (dxz + dyz)/2 − dz² is −0.12, with z along the axis of Vzz. These counts move charge from anions to cations, so they compare only between sites with like neighbours, and to about 0.03 electron. A positive imbalance makes Vzz more positive, but uneven p orbitals, which aren't counted, often outweigh it.", "The gradient at Pt is what is left of large parts that cancel.", "At Ba, Mg, Ga1 and Ga2, a coarser mesh of k-points may change the gradient by up to a quarter, or by 0.04 × 10²¹ V/m² where it is small.", "Where the asymmetry is near 1, Vzz's sign and axis say little."]}, "run_times": {"this_property": ["r²SCAN single point with electric field gradients (5 atoms, 3,888 k-points): 65 s on 4 vCPUs (Intel Xeon).", "r²SCAN single point with electric field gradients on a coarser k-mesh as a check (5 atoms, 1,600 k-points): 40 s on 4 vCPUs (Intel Xeon).", "r²SCAN single point (5 atoms, 864 k-points): 47 s on 4 vCPUs (AMD EPYC).", "Together these used 10 vCPU-minutes."]}}